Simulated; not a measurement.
{"formula": "Ba2CaTeO6", "space_group": "Fm-3m", "property": "surface energy and band edges", "of": {"face": "(1 1 1)", "termination": "half a plane of Ca, with Ba at 1.21 Å beneath it as cut"}, "method": {"name": "r²SCAN on a slab, with HSE06 for the band edges that are marked so", "program": "dft", "known_error": "In our tests on ten faces, ionisation energies were on average 0.4 eV off in HSE06 and 0.8 in r²SCAN, and up to 1.1 and 1.7 too low (MgO), and seven faces' affinities 0.3 and 0.4 eV off on average, and up to 0.9 and 1.2; the surface energy is untested."}, "notes": ["The band edges are the crystal's own, and leave out the face's states in the gap.", "The cut leaves half of one plane on each side, and a face that ends in a whole plane can have very different values.", "The cut breaks 19.6 Ba–O (2.98 Å) and 9.8 Ca–O (2.27 Å) bonds per nm², for the two new faces together.", "The slab is bare and stoichiometric. A learned potential (PET-OMat) chose its cut and starting positions, from which r²SCAN relaxed it, with its middle held. A reconstruction may have been missed.", "The values leave out spin–orbit coupling.", "The remaining notes are on the crystal's structure and ground state.", "The gap in r²SCAN is typically 20 to 30% too narrow, by our tests."], "caution": "Some of these results are doubtful; see the notes after them.", "structure": {"cell": {"a": 8.409}, "sites": [["Ba", "8c", 0.25, 0.25, 0.25], ["Ca", "4a", 0, 0, 0], ["Te", "4b", 0.5, 0.5, 0.5], ["O", "24e", 0.2705, 0, 0]], "relaxed_in": "r²SCAN", "starting_structure": "a calculated one from the Materials Project", "slab": {"atoms": 100, "thickness_A": 24.3, "surface_cell": {"a": 5.95, "b": 10.3, "gamma": 90.0}}}, "values": {"surface_energy_J_per_m2": 1.22, "ionisation_energy_eV": 3.48, "electron_affinity_eV": -0.7, "ionisation_energy_hse06_eV": 4.18, "electron_affinity_hse06_eV": -1.05, "gap_at_face_eV": 2.7, "empty_surface_states_below_conduction_bottom_eV": 1.47, "tensile_surface_stress_averaged_over_directions_N_per_m": 0.5, "outer_atoms_move_out_from_slab_middle_A": {"Ca": -0.22}}, "ground_state": {"method": "r²SCAN", "program": "dft", "energy_above_hull_meV_per_atom": 0, "magnetic_order": "none"}, "notes_on_the_results": {"notes": ["The lowest of the face's empty states lies only 0.77 eV under the vacuum level, and so may reach well outside the face."]}, "run_times": {"this_property": ["The learned potential PET-OMat, first guess at the structure, which DFT may not use (10 atoms): 10 s on 4 vCPUs (AMD EPYC).", "The learned potential PET-OMat, screening and relaxations of candidate slabs, 3 runs (at most 128 atoms): from 73 s (1 face) to 3.9 min (7 faces) on 16 vCPUs, summing to 7.0 min.", "r²SCAN single point, 6 runs (cell with vacuum): from 16 s (50 atoms, 16 k-points) to 53 s (100 atoms, 8 k-points) on 16 vCPUs, summing to 2.7 min.", "r²SCAN single point, 7 runs: from 8 s (10 atoms, 108 k-points) to 52 s (40 atoms, 12 k-points, cell with vacuum) on 4 vCPUs (AMD EPYC), summing to 2.9 min.", "r²SCAN relaxation in a fixed cell, 6 runs (cell with vacuum): from 11 s (30 atoms, 9 k-points, 5 steps) to 55 s (100 atoms, 6 k-points, 6 steps) on 16 vCPUs (AMD EPYC), summing to 2.8 min.", "r²SCAN single point with band energies, 3 runs (cell with vacuum): from 49 s (50 atoms, 16 k-points, bands at 17 k-points) to 1.9 min (100 atoms, 8 k-points, bands at 18 k-points) on 16 vCPUs (AMD EPYC), summing to 3.6 min.", "r²SCAN single point with band energies (10 atoms, 4×4×4 k-mesh, bands at 1 k-point): 7 s on 4 vCPUs (AMD EPYC).", "HSE06 single point with band energies (10 atoms, 4×4×4 k-mesh, bands at 1 k-point): 12 s on 16 vCPUs (Intel Xeon 6975P-C).", "HSE06 single point, 3 runs (cell with vacuum): from 3.3 min (30 atoms, 9 k-points) to 34 min (60 atoms, 6 k-points) on 16 vCPUs (AMD EPYC), summing to 46 min.", "Together these used 17 vCPU-hours.", "These runs were for 3 cuts of its faces together."]}}